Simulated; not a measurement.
{"formula": "K4Pu3ZrS8", "space_group": "R-3m", "property": "Bader charges", "method": {"name": "r²SCAN+rVV10, with Bader's analysis of the density", "program": "our DFT code", "known_error": "In our tests on over 100 crystals, our DFT code's and VASP's mean charges of an element differed by 0.01 e in the median, and by about 0.3 e at most, in perchlorates, where our DFT code's match a calculation with all the electrons."}, "notes": ["A Bader charge is not an oxidation state: in a salt it's usually smaller, and in an alloy it also counts how the atoms share the space.", "Our own script averages the atoms' charges, and gives any maximum of the density on a bond between two like atoms of a non-metal or metalloid to those atoms.", "Electrons between the atoms, as in an electride, count as an atom's unless the density has a maximum there.", "The values leave out spin–orbit coupling.", "The remaining notes are on the crystal's structure and ground state.", "A partly filled 5f shell has several states in r²SCAN, and a calculation can end in one that is up to 0.1 eV per atom above the lowest, with another gap and another ranking of the magnetic orders. In our tests, r²SCAN's volumes for metals with moments on plutonium ran from 6% too small to 10% too large.", "The ground state's moments on plutonium are the spins alone, without the orbital moments that spin–orbit coupling brings. The real moments on plutonium, and their order, may be quite different, and in many such metals they vanish.", "DFT can miss strong correlation in the 5f bands of plutonium, so the real states at the Fermi level may be quite different.", "r²SCAN+rVV10 can give a metal moments that are too large, or that the real one lacks, and can choose the wrong order."], "caution": "The crystal's structure or ground state is in some doubt; see the notes after the results.", "values": {"mean_charges_e": {"K": 0.8, "Pu": 1.74, "Zr": 2.14, "S": -1.32}, "mean_basin_volumes_Å3": {"K": 20.7, "Pu": 21.0, "Zr": 13.5, "S": 31.6}}, "structure": {"cell": {"a": 8.105, "c": 21.713}, "sites": [["K", "3a", 0, 0, 0], ["K", "9e", 0.5, 0, 0], ["Pu", "9d", 0.5, 0, 0.5], ["Zr", "3b", 0, 0, 0.5], ["S", "6c", 0, 0, 0.2373], ["S", "18h", 0.1563, 0.8437, 0.5671]], "relaxed_in": "r²SCAN+rVV10", "starting_structure": "a calculated one from the Alexandria database"}, "ground_state": {"method": "r²SCAN+rVV10", "program": "our DFT code", "energy_above_hull_meV_per_atom": 11, "magnetic_order": "ferromagnetic", "kind_of_order_is_decided_in_this_method": false}, "notes_on_the_results": {"notes": ["The remaining notes are on the crystal's structure and ground state.", "The magnetic order is undecided, since the lowest states are too close to rank with confidence.", "Spin–orbit coupling takes the ground state's density of states at the Fermi level from 0.53 to 0.76 per eV per atom. So large a change may come from a sharp peak, and is then unreliable."]}, "run_times": {"this_property": ["Our DFT code, r²SCAN+rVV10 single point with Bader charges (16 atoms, 8×8×8 k-mesh, spin-polarised): 76 s on 16 vCPUs (AMD EPYC)."]}}